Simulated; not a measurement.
{"material": "amorphous SiO₂/largely crystalline HfO₂ with an oxide layer of 75% Ba and 25% Pb", "family": "dipole layers between amorphous silica and largely crystalline hafnia", "design": {"dopant": "Pb", "codopant": "Ba", "share": 75}, "added_cations_1e14_per_cm2": {"Ba": 5.44, "Pb": 1.81}, "method": "Learned potentials made this structure. NEP89 quenched the two films, and PET-MAD relaxed them, and then, with every mass set to 25 u, melted the middle of the stack at 5000 K, held it at 3200 K for 4.5 ps, cooled it to 1400 K in 9 ps and then to 100 K, and relaxed it. r²SCAN at 500 eV (PAW, Γ point, dipole correction) then relaxed it for up to 12 steps, towards 0.12 eV/Å. Atoms tagged 0 stayed where the potentials put them, and those tagged 2 moved as one body. The undoped stacks' and crystalline oxides' values were calculated beforehand in the DFT code, with the same PAW files. A threshold shift is the vacuum step of a blank, which is the same stack with a layer of HfO₂, less this stack's.", "check_against_measurements": "This method missed its check: for six elements, differences between mean shifts were 0.32 V off, where 0.25 was allowed and predicting no change gives 0.44. That supports a large change's direction, and not its size. The other quantities are unchecked. No measured shift was compared for Ba. No measured shift was compared for Pb.", "limits": "There is no silicon channel, gate metal or fixed charge, and the layer was put at the interface by hand. The potentials have no explicit long-range electrostatics. PET-MAD's energies favour large dipoles more than r²SCAN's do, so it probably exaggerates differences between layers. The slab's free faces can set its gap. The melt's height is fixed by an assumed volume for each oxide, which the added thickness mostly repeats.", "note": "This is one small glass. Its step scatters from glass to glass by 0.6 to 1.2 V, depending on the layer, so only the mean of many is a prediction. A state's shares are as the DFT code divides it among the atoms, and another division would give other shares.", "zero_of_the_shifts": "The blank only adds HfO₂ to HfO₂, which should shift nothing, yet its vacuum step lies 0.26 ± 0.05 V from that of the stack with no layer, for an unknown cause. So the zero of these shifts is unsure by about that much, and those from the blank were mostly more negative than the measured ones.", "threshold_shift_of_all_cells_V": {"mean": -1.368, "standard_error": 0.085, "cells": 128, "mean_from_the_stack_with_no_layer": -1.103}, "r2SCAN": {"vacuum_step_hafnia_less_silica_eV": 0.342, "slab_gap_eV": 3.468, "highest_filled_state_shares": {"Si": 0.0, "O": 0.75, "Hf": 0.05, "Ba": 0.01, "Pb": 0.19}, "lowest_empty_state_shares": {"Si": 0.18, "O": 0.69, "Hf": 0.01, "Ba": 0.11, "Pb": 0.01}, "threshold_shift_V": -1.761, "largest_force_left_eV_per_angstrom": 0.61, "dopants": {"Ba": {"effective_coordination_number": 5.37, "oxygen_bond_angstrom": 2.671, "share_of_its_oxygens_on_Si": 0.35, "share_of_its_oxygens_on_Hf": 0.65}, "Pb": {"effective_coordination_number": 4.77, "oxygen_bond_angstrom": 2.422, "share_of_its_oxygens_on_Si": 0.0, "share_of_its_oxygens_on_Hf": 1.0}}, "Si_O_Si_bridges": 46, "oxygens_on_one_Si": 4, "O_O_bonds": 0}, "structure_from_the_learned_potentials": {"cell_angstrom": [10.5, 10.5, 30.0], "elements": "Si O O Si Si Si Si O O Si Si O Si O O O O O O Si O O Si O O O O Si O Si O Si O O O O O O Si O O O Si O Si O Si Si O Si O Si Si O O Si O O O O O O O Si O Si O O O O O O O O O Hf Hf Hf O O O Hf O Hf O Hf O Hf Hf Hf O O O Hf O O Hf Hf O O Hf Hf O O O Hf O O Hf O O Hf O O O O O Hf Hf O O Hf O O Hf O O Hf Hf O O O O O O O O O O O Hf O O O Ba O Ba O O Pb Ba O Ba Pb O O O O Ba Ba", "tags": "0001100000110101011101100110010111110111010011111000110111100100101010101212122222122221221121121121212111221112112121221122122221112112112111221111111111111111", "positions_angstrom": [[0.76, 0.581, 6.068], [4.452, 4.374, 8.234], [8.65, 3.185, 6.957], [3.628, 3.766, 12.311], [8.968, 5.63, 10.116], [4.683, 7.5, 6.767], [5.706, 1.906, 6.16], [0.191, 9.733, 6.774], [2.17, 0.05, 5.415], [8.631, 1.666, 6.368], [5.005, 7.252, 11.981], [4.46, 6.992, 10.494], [9.533, 9.768, 7.917], [9.964, 3.944, 13.566], [4.379, 6.017, 6.154], [8.486, 5.044, 11.526], [1.183, 1.844, 6.993], [1.778, 0.357, 11.015], [7.702, 6.554, 9.488], [8.474, 1.059, 12.289], [5.341, 3.475, 5.896], [5.601, 10.126, 9.621], [5.9, 4.974, 13.762], [3.704, 10.429, 7.67], [3.813, 7.754, 8.123], [4.389, 0.167, 11.912], [10.221, 6.657, 10.386], [9.352, 4.511, 7.56], [2.787, 3.875, 6.257], [2.492, 6.428, 13.529], [4.206, 8.718, 5.777], [8.609, 4.036, 12.806], [10.398, 9.91, 9.265], [7.424, 4.436, 13.933], [7.986, 2.603, 12.287], [7.075, 0.357, 11.727], [7.197, 1.58, 5.617], [3.759, 7.4, 13.019], [3.222, 4.352, 9.29], [5.274, 5.433, 15.138], [8.646, 0.603, 7.61], [3.835, 4.134, 10.758], [1.56, 3.396, 7.204], [2.054, 3.38, 8.75], [3.204, 7.2, 9.503], [2.755, 4.869, 13.079], [0.766, 7.568, 11.192], [3.204, 1.076, 11.225], [2.033, 8.04, 10.255], [7.62, 7.162, 7.916], [9.89, 1.242, 5.374], [4.726, 0.668, 8.7], [5.776, 10.061, 11.248], [2.97, 2.283, 12.279], [8.622, 8.436, 7.913], [0.258, 10.349, 10.751], [5.9, 8.594, 11.904], [3.833, 1.496, 9.79], [5.048, 3.675, 13.114], [9.582, 4.357, 9.157], [0.354, 4.46, 6.925], [0.102, 8.996, 11.669], [4.675, 0.869, 5.44], [4.265, 4.461, 6.609], [9.691, 0.935, 11.221], [3.661, 10.243, 6.045], [2.489, 5.789, 9.252], [8.454, 5.859, 7.332], [1.232, 6.942, 12.608], [5.608, 1.663, 7.777], [5.927, 6.08, 12.564], [6.298, 7.531, 7.029], [2.322, 1.486, 20.837], [6.557, 1.561, 24.623], [4.683, 3.724, 18.848], [5.119, 1.56, 23.097], [2.918, 0.678, 16.786], [10.375, 5.055, 23.093], [6.231, 10.308, 22.811], [9.002, 5.054, 24.561], [3.706, 6.815, 22.618], [10.369, 1.559, 23.094], [7.404, 10.16, 18.945], [5.117, 8.561, 23.103], [3.704, 10.313, 22.615], [7.704, 10.308, 24.195], [8.964, 3.299, 22.61], [3.524, 6.994, 20.523], [7.707, 6.807, 24.196], [7.708, 3.304, 24.193], [7.538, 8.522, 20.725], [2.024, 3.322, 19.147], [3.746, 8.565, 24.575], [0.598, 4.908, 18.97], [10.029, 8.553, 20.923], [8.957, 6.809, 22.611], [3.551, 10.314, 20.377], [8.749, 10.294, 20.518], [1.305, 8.56, 24.622], [10.087, 5.042, 20.913], [2.454, 6.809, 24.2], [8.583, 3.366, 20.474], [6.24, 3.308, 22.802], [2.256, 0.301, 18.669], [10.143, 1.447, 21.016], [3.594, 3.15, 20.486], [0.991, 3.307, 22.802], [6.563, 5.055, 24.623], [0.834, 1.599, 19.425], [6.954, 8.585, 17.021], [9.713, 8.714, 16.398], [2.456, 3.307, 24.196], [7.311, 6.743, 18.903], [2.168, 6.057, 19.448], [0.984, 6.809, 22.809], [4.928, 8.603, 20.948], [0.982, 10.31, 22.809], [8.77, 6.867, 20.523], [2.452, 10.31, 24.199], [8.998, 8.559, 24.566], [9.846, 6.607, 18.775], [8.426, 10.029, 17.226], [3.747, 1.56, 24.572], [3.713, 3.306, 22.614], [6.081, 5.159, 19.453], [6.232, 6.81, 22.812], [1.311, 5.057, 24.623], [10.368, 8.56, 23.095], [5.124, 5.057, 23.099], [7.396, 3.801, 18.773], [7.852, 1.163, 16.396], [2.426, 8.656, 20.446], [8.954, 10.31, 22.608], [4.62, 5.076, 20.992], [4.835, 1.58, 20.817], [6.558, 8.558, 24.626], [9.97, 3.11, 18.965], [0.665, 4.883, 17.043], [1.305, 1.563, 24.624], [7.664, 1.618, 20.539], [6.161, 8.535, 19.192], [1.26, 1.479, 16.233], [3.751, 5.058, 24.568], [8.998, 1.554, 24.568], [0.559, 9.64, 14.428], [2.351, 6.613, 15.079], [4.628, 7.828, 15.936], [4.31, 1.894, 16.138], [4.793, 6.864, 18.889], [8.564, 6.703, 16.856], [3.165, 4.31, 16.568], [2.792, 9.527, 15.814], [9.77, 3.043, 15.918], [6.192, 1.784, 18.561], [9.909, 0.061, 18.739], [4.657, 9.872, 18.671], [7.462, 5.118, 20.934], [8.844, 0.495, 13.717], [1.124, 8.39, 18.268], [6.174, 1.511, 14.516]]}, "structure_after_r2SCAN": {"cell_angstrom": [10.5, 10.5, 30.0], "elements": "Si O O Si Si Si Si O O Si Si O Si O O O O O O Si O O Si O O O O Si O Si O Si O O O O O O Si O O O Si O Si O Si Si O Si O Si Si O O Si O O O O O O O Si O Si O O O O O O O O O Hf Hf Hf O O O Hf O Hf O Hf O Hf Hf Hf O O O Hf O O Hf Hf O O Hf Hf O O O Hf O O Hf O O Hf O O O O O Hf Hf O O Hf O O Hf O O Hf Hf O O O O O O O O O O O Hf O O O Ba O Ba O O Pb Ba O Ba Pb O O O O Ba Ba", "tags": "0001100000110101011101100110010111110111010011111000110111100100101010101212122222122221221121121121212111221112112121221122122221112112112111221111111111111111", "positions_angstrom": [[0.76, 0.581, 6.068], [4.452, 4.374, 8.234], [8.65, 3.185, 6.957], [3.616, 3.808, 12.31], [8.903, 5.606, 10.104], [4.683, 7.5, 6.767], [5.706, 1.906, 6.16], [0.191, 9.733, 6.774], [2.17, 0.05, 5.415], [8.631, 1.666, 6.368], [4.919, 7.297, 11.987], [4.382, 7.057, 10.493], [9.533, 9.768, 7.917], [9.923, 4.066, 13.621], [4.379, 6.017, 6.154], [8.437, 4.969, 11.492], [1.183, 1.844, 6.993], [1.696, 0.448, 10.982], [7.629, 6.523, 9.463], [8.4, 1.014, 12.396], [5.341, 3.475, 5.896], [5.585, 10.124, 9.618], [5.823, 5.084, 13.795], [3.704, 10.429, 7.67], [3.813, 7.754, 8.123], [4.29, 0.137, 11.875], [10.099, 6.714, 10.276], [9.352, 4.511, 7.56], [2.787, 3.875, 6.257], [2.356, 6.452, 13.397], [4.206, 8.718, 5.777], [8.55, 4.074, 12.88], [10.355, 9.984, 9.267], [7.369, 4.616, 13.947], [7.935, 2.569, 12.56], [6.971, 0.431, 11.738], [7.197, 1.58, 5.617], [3.633, 7.445, 12.974], [3.219, 4.362, 9.29], [5.118, 5.621, 15.096], [8.646, 0.603, 7.61], [3.835, 4.166, 10.754], [1.56, 3.396, 7.204], [2.054, 3.38, 8.75], [3.152, 7.218, 9.477], [2.69, 4.891, 13.042], [0.678, 7.614, 11.042], [3.147, 1.101, 11.201], [1.936, 8.085, 10.104], [7.62, 7.162, 7.916], [9.89, 1.242, 5.374], [4.726, 0.668, 8.7], [5.72, 10.081, 11.253], [2.984, 2.314, 12.264], [8.622, 8.436, 7.913], [0.174, 10.427, 10.77], [5.844, 8.621, 11.918], [3.818, 1.504, 9.771], [5.009, 3.743, 13.148], [9.582, 4.357, 9.157], [0.354, 4.46, 6.925], [0.048, 9.022, 11.604], [4.675, 0.869, 5.44], [4.265, 4.461, 6.609], [9.579, 0.983, 11.241], [3.661, 10.243, 6.045], [2.469, 5.789, 9.228], [8.454, 5.859, 7.332], [1.146, 6.878, 12.389], [5.608, 1.663, 7.777], [5.828, 6.106, 12.516], [6.298, 7.531, 7.029], [1.778, 1.936, 20.722], [5.984, 1.985, 24.521], [4.121, 4.12, 18.737], [4.546, 1.984, 22.995], [2.597, 0.792, 17.003], [9.801, 5.479, 22.991], [5.658, 10.733, 22.708], [8.429, 5.478, 24.459], [3.132, 7.239, 22.515], [9.796, 1.983, 22.992], [6.822, 10.586, 18.802], [4.544, 8.985, 23.0], [3.13, 10.737, 22.512], [7.131, 10.732, 24.093], [8.39, 3.724, 22.507], [2.971, 7.403, 20.443], [7.134, 7.231, 24.093], [7.135, 3.728, 24.091], [6.954, 8.969, 20.603], [1.465, 3.829, 19.165], [3.173, 8.989, 24.473], [0.035, 5.327, 18.907], [9.445, 8.964, 20.792], [8.384, 7.234, 22.508], [2.94, 10.724, 20.356], [8.186, 10.762, 20.393], [0.732, 8.984, 24.52], [9.512, 5.446, 20.824], [1.881, 7.234, 24.097], [8.049, 3.788, 20.366], [5.667, 3.732, 22.7], [1.61, 0.473, 18.785], [9.594, 1.879, 20.861], [3.058, 3.567, 20.415], [0.418, 3.731, 22.7], [5.99, 5.48, 24.52], [0.347, 2.03, 19.228], [6.311, 9.025, 16.862], [9.123, 8.906, 16.424], [1.883, 3.731, 24.094], [6.685, 7.202, 18.799], [1.551, 6.523, 19.441], [0.41, 7.233, 22.707], [4.379, 9.045, 20.804], [0.408, 10.734, 22.706], [8.142, 7.293, 20.451], [1.879, 10.735, 24.097], [8.425, 8.984, 24.463], [9.182, 6.933, 18.714], [7.88, 10.352, 17.108], [3.174, 1.984, 24.469], [3.139, 3.73, 22.511], [5.512, 5.571, 19.336], [5.659, 7.234, 22.709], [0.738, 5.481, 24.52], [9.795, 8.984, 22.993], [4.55, 5.481, 22.996], [6.856, 4.255, 18.645], [7.408, 1.472, 16.188], [1.876, 9.036, 20.54], [8.381, 10.734, 22.506], [4.072, 5.504, 20.881], [4.283, 1.981, 20.713], [5.985, 8.983, 24.523], [9.409, 3.542, 18.831], [0.138, 5.333, 16.969], [0.732, 1.987, 24.521], [7.091, 2.056, 20.408], [5.575, 8.992, 19.08], [1.056, 2.126, 16.938], [3.178, 5.482, 24.465], [8.424, 1.978, 24.466], [0.18, 8.97, 14.462], [1.993, 6.743, 14.892], [4.084, 7.902, 16.038], [3.88, 1.959, 16.083], [4.188, 7.3, 18.746], [7.952, 6.965, 16.812], [2.535, 4.343, 16.505], [2.174, 9.74, 15.937], [9.362, 3.298, 16.021], [5.674, 2.224, 18.438], [9.303, 0.486, 18.584], [4.012, 10.363, 18.479], [6.87, 5.538, 20.829], [8.809, 0.227, 13.708], [0.43, 8.773, 18.452], [5.68, 1.442, 14.454]]}, "run_times": ["melt and quench of 2 cells with the learned potential PET-MAD, 64 runs (160 atoms): 2,989 to 5,808 s each on 4 vCPUs (AMD EPYC, Intel Xeon).", "r²SCAN relaxation, 128 runs (160 atoms): 133 to 1,210 s each on 16 vCPUs (AMD EPYC, Intel Xeon).", "HSE06 single point, 4 runs (160 atoms): 426 to 1,100 s each on 16 vCPUs (AMD EPYC, Intel Xeon)."]}